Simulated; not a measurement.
{"formula": "GdNi", "space_group": "Cmcm", "property": "the formation energy and the cohesive energy", "method": {"name": "the RPA on formation and cohesion, starting from the crystal as relaxed in r²SCAN", "program": "VASP 6.6.1", "as_run": ["VASP calculated the energy by the RPA, with exact exchange, on r²SCAN's orbitals, for the structure that r²SCAN relaxed, and moved no atom."], "by_quantity": ["formation energy: RPA"], "in_general": "Exact exchange plus correlation in the random-phase approximation (RPA), on r²SCAN's orbitals, for the relaxed crystal, its elements and most free atoms, without vibrations. It takes metals and magnets. In our tests it missed 41 measured formation enthalpies by 0.05 eV per atom on average, and r²SCAN by 0.07. Twelve light insulators' cohesive energies were 0.1 to 0.4 eV per atom below the measurements in Goldzak et al. (2022). VASP gives the exchange and correlation energies. In a second check, our DFT code repeats them for the crystal and most elements, but no free atom. Our own scripts combine and extrapolate runs with several cutoffs, k-meshes, boxes and frozen cores.", "caveats": ["In our two tests on magnetic alloys the RPA was no surer than r²SCAN: both came within 0.02 eV per atom of CoPt's measured formation enthalpy, and bound FePt about 0.1 too strongly.", "The error is judged from the changes with the k-mesh and from tests against a second program. It leaves out the RPA's own error.", "The RPA's orbitals, r²SCAN's and not PBEsol's, were chosen here partly because they matched measured energies and volumes slightly better, in tests that may have included this crystal."]}, "notes": ["VASP calculated the energy by the RPA, with exact exchange, on r²SCAN's orbitals, for the structure that r²SCAN relaxed, and moved no atom.", "In our two tests on magnetic alloys the RPA was no surer than r²SCAN: both came within 0.02 eV per atom of CoPt's measured formation enthalpy, and bound FePt about 0.1 too strongly.", "The error is judged from the changes with the k-mesh and from tests against a second program. It leaves out the RPA's own error. The calculations went as far as 100 k-points for GdNi."], "caution": "Some of these results are doubtful; see the notes after them.", "values": {"formation_energy_by_the_RPA_in_eV_per_atom": -0.37, "cohesive_energy_by_the_RPA_in_eV_per_atom": null}, "structure": {"cell": {"a": 3.773, "b": 10.36, "c": 4.166}, "sites": [["Gd", "4c", 0, 0.1393, 0.25], ["Ni", "4c", 0, 0.4311, 0.25]], "relaxed_in": "r²SCAN", "starting_structure": "a measured one from the Crystallography Open Database"}, "notes_on_the_results": {"notes": ["Formation energy by the RPA: −0.37 ± 0.07 eV per atom, from ferromagnetic hcp Gd (space group P6_3/mmc) and ferromagnetic fcc Ni (space group Fm-3m), whose energies were found beforehand. VASP has no atomic dataset made for the empty states of Eu, Gd or Yb, and the error has a rough allowance for that. In our tests on four of their compounds, none with trivalent Eu or Yb, two programs' RPA formation energies differed by up to 0.05 eV per atom. r²SCAN makes the moments of metallic Ni too large, so the magnetic part of its energy is the RPA's on PBEsol's orbitals, which in VASP changes the metal's energy by only 0.001 eV for each Ni atom. Solid Gd and Ni are as r²SCAN+rVV10 relaxed them.", "r²SCAN itself gives a formation energy of −0.315 eV per atom.", "There is no cohesive energy by the RPA, since this set-up has no energy for a free atom of Gd. r²SCAN itself gives a cohesive energy of 4.65 eV per atom.", "GdNi was run with spin, in the magnetic order that it was relaxed in, and r²SCAN's orbitals give it up to 6.6 μB on an atom."], "on_the_method": {"caveats": ["VASP has no atomic dataset made for the empty states of Eu, Gd or Yb, and the error has a rough allowance for that. In our tests on four of their compounds, none with trivalent Eu or Yb, two programs' RPA formation energies differed by up to 0.05 eV per atom."], "uncertainty_of_the_calculation": {"formation energy": "0.07 eV per atom"}}}, "run_times": {"this_calculation": ["Choice of k-meshes: 1 s on 4 vCPUs (Intel Xeon).", "VASP, r²SCAN ground state, 2 runs (4 atoms, spin-polarised): 99 s (3×3×3 k-mesh) and 4.7 h (18×18×18 k-mesh) on 16 vCPUs.", "VASP, RPA@r²SCAN total energy with its ground state (4 atoms, 3×3×3 k-mesh, 540 eV cutoff, all bands, 360 eV response cutoff, spin-polarised): 2.0 h on 32 vCPUs (Intel Xeon).", "VASP, RPA@r²SCAN total energy at reduced cutoffs with its ground state (4 atoms, 3×3×3 k-mesh, 400 eV cutoff, bands to 187 eV, 128 eV response cutoff, spin-polarised): 6.5 min on 16 vCPUs (AMD EPYC).", "VASP, RPA@r²SCAN total energy at reduced cutoffs with its ground state, 2 runs (4 atoms, 400 eV cutoff, bands to 187 eV, 128 eV response cutoff, spin-polarised): 7.5 min (48 k-points) and 38 min (100 k-points) on 32 vCPUs (AMD EPYC).", "Together these used 166 vCPU-hours."]}}